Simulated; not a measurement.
{"material": "amorphous Al₀.₆Sr₀.₄O₁.₃ on InAs", "family": "amorphous insulators on silicon, germanium and other cubic channels", "design": {"channel": "InAs", "host": "Al", "guest": "Sr", "share": 0.4, "nitrogen": 0}, "what": "one cell of amorphous Al₀.₆Sr₀.₄O₁.₃", "formula": "Al30Sr20O65", "method": "Quenched from the melt with the learned potential PET-MAD, which also gave the vibrations, and relaxed with its cell in r²SCAN (our DFT code). The gap with vibrations is from one snapshot, so its difference from the gap at rest is noisy. A gap is at Γ. It passes over one filled level for every 20 anions, and up to as many empty ones that are spread over fewer than ten atoms. Our DFT code is version 0.2.0, and VASP is version 6.6.1, in our patched build r10. PET-MAD gives forces in two ways, as the gradient of its energy and by a quicker direct prediction, which needn't agree with it. This cell was quenched with the gradient, and the glasses in the method's own check against measurements with the direct forces. The optical permittivity is from r²SCAN in VASP.", "check_against_measurements": {"summary": "This method failed its check, against internal photoemission from one group on 12 channels and photoemission from seven groups on silicon. Between channels, a change in the insulator's conduction edge over the channel's valence edge was 0.68 eV off (root mean square), where 0.5 was allowed and predicting no change gives 0.70. A change of insulator was 0.69 eV off for electrons, against 0.64, and 0.87 for holes, against 0.92. Without silica, both were about twice as far off as predicting no change. Against internal photoemission, the conduction edges of insulators other than silica lay 0.5 eV too low on silicon, on average, and 0.5 eV too high on germanium. Barriers for holes were 0.7 eV too high on average, and Al₂O₃'s and HfO₂'s on silicon 0.9 to 2.3 eV too high. Nine of the alloy channels weren't compared, SiGe among them. The channel's gap, which the barrier for electrons subtracts, is unchecked, as are the density, the permittivity and the bonds.", "properties": {}}, "caveats": ["By our own rule, a cell is partly crystallised if its cations' strongest Bragg peak is over half a perfect crystal's. Glassy ones have 0.15 to 0.4 of it, and some lie between.", "The hybrid's gaps of these glasses can miss those of real films by about 2 eV either way. Silica's is 9.9 eV against a measured 8.9 (Afanas'ev and Stesmans, 2000)."], "quench_ps": 13.8, "partly_crystallised": false, "density_g_cm3": 3.47, "optical_permittivity_zz": 2.739, "gap_ev": {"r2scan": 3.572, "hse06": 4.594, "dielectric_dependent_pbe0": 6.393, "dielectric_dependent_pbe0_with_vibrations": 6.211}, "cations": {"Al": {"anions_around": 4.133, "median_bond_angstrom": 1.772}, "Sr": {"anions_around": 5.75, "median_bond_angstrom": 2.55}}, "largest_force_left_ev_angstrom": 0.022, "structure_from_learned_potential": {"lattice_angstrom": [[12.075, 0.0, 0.0], [0.0, 12.075, 0.0], [0.0, 0.0, 12.075]], "sites_fractional": [["O", 0.9271, 0.8567, 0.7732], ["Al", 0.5795, 0.7093, 0.424], ["O", 0.9819, 0.165, 0.6835], ["O", 0.7526, 0.0785, 0.0588], ["Al", 0.5099, 0.3967, 0.7887], ["O", 0.0546, 0.8852, 0.3709], ["Sr", 0.1081, 0.1634, 0.2882], ["Sr", 0.709, 0.7747, 0.6413], ["Al", 0.2711, 0.7221, 0.87], ["Sr", 0.3957, 0.5941, 0.1798], ["O", 0.3354, 0.935, 0.5222], ["Al", 0.761, 0.5355, 0.2449], ["O", 0.7827, 0.8554, 0.0641], ["Sr", 0.9369, 0.462, 0.9929], ["O", 0.8849, 0.0008, 0.2437], ["Sr", 0.37, 0.1733, 0.8006], ["Al", 0.4745, 0.9055, 0.5466], ["Al", 0.7252, 0.3599, 0.6448], ["O", 0.5186, 0.694, 0.2978], ["Sr", 0.1333, 0.1047, 0.0003], ["O", 0.5318, 0.9306, 0.6802], ["O", 0.0413, 0.5953, 0.2828], ["Sr", 0.022, 0.9675, 0.5494], ["O", 0.5375, 0.2931, 0.8817], ["O", 0.2335, 0.4473, 0.841], ["Sr", 0.0221, 0.6418, 0.6765], ["O", 0.0352, 0.3547, 0.2398], ["O", 0.779, 0.67, 0.1948], ["Sr", 0.9067, 0.7365, 0.3638], ["O", 0.4101, 0.7787, 0.862], ["O", 0.6007, 0.4302, 0.6788], ["Al", 0.8945, 0.3032, 0.184], ["O", 0.2433, 0.4769, 0.2717], ["O", 0.4037, 0.1729, 0.5797], ["O", 0.1489, 0.7953, 0.893], ["O", 0.1165, 0.8164, 0.6557], ["O", 0.8589, 0.679, 0.5571], ["Al", 0.9708, 0.473, 0.3176], ["Sr", 0.7954, 0.9508, 0.8861], ["O", 0.7996, 0.3102, 0.0569], ["Sr", 0.2581, 0.906, 0.3182], ["Al", 0.6629, 0.9429, 0.3811], ["Al", 0.1601, 0.4, 0.1782], ["O", 0.8222, 0.4603, 0.6122], ["Al", 0.8566, 0.1023, 0.3511], ["Al", 0.3002, 0.0804, 0.519], ["Sr", 0.5558, 0.1243, 0.0206], ["O", 0.2558, 0.3485, 0.503], ["O", 0.6354, 0.5861, 0.5046], ["O", 0.6944, 0.8045, 0.4221], ["O", 0.6366, 0.4693, 0.2325], ["Al", 0.2592, 0.4894, 0.9761], ["O", 0.9753, 0.1229, 0.426], ["O", 0.0282, 0.4239, 0.4429], ["Al", 0.5239, 0.8684, 0.8147], ["Al", 0.1263, 0.3664, 0.7778], ["O", 0.99, 0.3512, 0.8321], ["O", 0.1817, 0.5891, 0.4757], ["O", 0.1142, 0.446, 0.6566], ["O", 0.5466, 0.9883, 0.4536], ["Al", 0.5275, 0.4949, 0.5616], ["Al", 0.1798, 0.6007, 0.3295], ["O", 0.9694, 0.8042, 0.1734], ["Al", 0.3787, 0.319, 0.5719], ["Al", 0.3579, 0.2738, 0.0829], ["O", 0.9698, 0.1935, 0.1102], ["O", 0.8227, 0.233, 0.2922], ["O", 0.2791, 0.1107, 0.3788], ["O", 0.3456, 0.1614, 0.9935], ["Sr", 0.3513, 0.2967, 0.3322], ["O", 0.1353, 0.4721, 0.0545], ["Sr", 0.1136, 0.6981, 0.0823], ["O", 0.1823, 0.0863, 0.601], ["Al", 0.3333, 0.5159, 0.7383], ["Al", 0.9085, 0.2333, 0.7903], ["O", 0.6558, 0.9524, 0.2357], ["Sr", 0.6091, 0.7702, 0.1412], ["Sr", 0.9245, 0.2839, 0.5311], ["O", 0.5412, 0.6265, 0.0227], ["O", 0.2461, 0.7101, 0.2617], ["Al", 0.7724, 0.9722, 0.1528], ["O", 0.8307, 0.5329, 0.3785], ["Al", 0.8654, 0.7381, 0.0963], ["Al", 0.5089, 0.6602, 0.887], ["O", 0.2337, 0.2737, 0.1634], ["Al", 0.7895, 0.5593, 0.5159], ["O", 0.4845, 0.3767, 0.4827], ["Al", 0.1152, 0.1219, 0.7221], ["O", 0.286, 0.6323, 0.9869], ["O", 0.8717, 0.4523, 0.198], ["O", 0.1266, 0.992, 0.1752], ["O", 0.7571, 0.0403, 0.4362], ["Al", 0.8518, 0.1782, 0.0244], ["O", 0.114, 0.0105, 0.8149], ["O", 0.8956, 0.1354, 0.8958], ["Al", 0.0745, 0.8703, 0.7875], ["O", 0.4037, 0.5501, 0.6099], ["O", 0.9288, 0.6531, 0.0029], ["O", 0.3868, 0.3622, 0.7124], ["O", 0.7779, 0.2646, 0.7373], ["Sr", 0.2903, 0.7275, 0.5755], ["O", 0.4953, 0.7643, 0.5285], ["O", 0.708, 0.2835, 0.5224], ["Al", 0.015, 0.9248, 0.2363], ["O", 0.5743, 0.9698, 0.9017], ["O", 0.4593, 0.5301, 0.831], ["Al", 0.1515, 0.4493, 0.5162], ["O", 0.3649, 0.4165, 0.044], ["O", 0.4801, 0.2645, 0.1665], ["O", 0.2592, 0.6419, 0.7502], ["Sr", 0.6251, 0.1188, 0.586], ["O", 0.1803, 0.2311, 0.7913], ["Sr", 0.5823, 0.4189, 0.0487], ["Sr", 0.6374, 0.3044, 0.3371], ["O", 0.6085, 0.7441, 0.8129]]}, "structure_after_r2scan": {"lattice_angstrom": [[11.692, 0.064, -0.269], [0.064, 12.085, 0.191], [-0.269, 0.191, 12.207]], "sites_fractional": [["O", 0.9022, 0.865, 0.7647], ["Al", 0.5822, 0.7156, 0.4237], ["O", 0.9797, 0.1711, 0.6828], ["O", 0.756, 0.0841, 0.054], ["Al", 0.5111, 0.3961, 0.789], ["O", 0.068, 0.8814, 0.3695], ["Sr", 0.1089, 0.1577, 0.28], ["Sr", 0.7367, 0.7796, 0.6602], ["Al", 0.2628, 0.7171, 0.8649], ["Sr", 0.4124, 0.5841, 0.1906], ["O", 0.3346, 0.9333, 0.5346], ["Al", 0.7489, 0.5445, 0.2443], ["O", 0.7769, 0.8625, 0.0592], ["Sr", 0.9329, 0.4683, 0.9834], ["O", 0.8905, 0.0015, 0.2421], ["Sr", 0.3856, 0.1674, 0.8133], ["Al", 0.4804, 0.9019, 0.5463], ["Al", 0.7238, 0.3553, 0.6419], ["O", 0.5208, 0.714, 0.2937], ["Sr", 0.1316, 0.1057, 0.996], ["O", 0.5502, 0.9257, 0.6765], ["O", 0.0391, 0.5967, 0.281], ["Sr", 0.0319, 0.9657, 0.5391], ["O", 0.539, 0.2936, 0.8877], ["O", 0.2365, 0.4388, 0.8531], ["Sr", 0.0336, 0.6262, 0.6736], ["O", 0.0329, 0.3597, 0.2462], ["O", 0.7718, 0.6791, 0.1952], ["Sr", 0.9082, 0.7375, 0.3656], ["O", 0.4038, 0.7753, 0.8481], ["O", 0.6003, 0.429, 0.6787], ["Al", 0.8917, 0.3107, 0.1819], ["O", 0.2469, 0.4772, 0.2768], ["O", 0.4123, 0.1692, 0.5841], ["O", 0.1347, 0.7858, 0.8884], ["O", 0.1017, 0.8129, 0.6582], ["O", 0.8641, 0.6729, 0.5574], ["Al", 0.9661, 0.4768, 0.319], ["Sr", 0.7836, 0.9677, 0.8842], ["O", 0.7982, 0.3193, 0.0494], ["Sr", 0.2782, 0.9022, 0.3208], ["Al", 0.6596, 0.945, 0.3734], ["Al", 0.1593, 0.4034, 0.1835], ["O", 0.8256, 0.4534, 0.611], ["Al", 0.8566, 0.1031, 0.3432], ["Al", 0.3023, 0.0789, 0.5262], ["Sr", 0.5489, 0.1096, 0.0472], ["O", 0.2523, 0.3375, 0.4989], ["O", 0.6314, 0.5846, 0.5006], ["O", 0.7002, 0.8096, 0.423], ["O", 0.6175, 0.4828, 0.2314], ["Al", 0.262, 0.4897, 0.9822], ["O", 0.9799, 0.1235, 0.4202], ["O", 0.0247, 0.4314, 0.45], ["Al", 0.5229, 0.8663, 0.811], ["Al", 0.1345, 0.3593, 0.7811], ["O", 0.9908, 0.3588, 0.821], ["O", 0.1857, 0.59, 0.4731], ["O", 0.1543, 0.4458, 0.6606], ["O", 0.5405, 0.9846, 0.445], ["Al", 0.5212, 0.4987, 0.5623], ["Al", 0.1838, 0.6026, 0.3281], ["O", 0.9701, 0.8055, 0.1723], ["Al", 0.38, 0.3144, 0.5752], ["Al", 0.3596, 0.2738, 0.0924], ["O", 0.9728, 0.2029, 0.1128], ["O", 0.8177, 0.2344, 0.2839], ["O", 0.2802, 0.1056, 0.3854], ["O", 0.3447, 0.1628, 0.0048], ["Sr", 0.3542, 0.2883, 0.3396], ["O", 0.1343, 0.4755, 0.0576], ["Sr", 0.1159, 0.6993, 0.0823], ["O", 0.1853, 0.0874, 0.6081], ["Al", 0.3156, 0.5052, 0.7326], ["Al", 0.9089, 0.237, 0.7877], ["O", 0.6516, 0.9604, 0.2264], ["Sr", 0.5974, 0.7795, 0.1271], ["Sr", 0.925, 0.2792, 0.5205], ["O", 0.5452, 0.6247, 0.0198], ["O", 0.2514, 0.7095, 0.2589], ["Al", 0.7745, 0.9743, 0.1489], ["O", 0.8239, 0.5357, 0.3779], ["Al", 0.86, 0.7413, 0.0964], ["Al", 0.5092, 0.6563, 0.8831], ["O", 0.234, 0.2767, 0.1693], ["Al", 0.7888, 0.5572, 0.5157], ["O", 0.4807, 0.38, 0.4862], ["Al", 0.1148, 0.1174, 0.7245], ["O", 0.2876, 0.6319, 0.9852], ["O", 0.8584, 0.4567, 0.1994], ["O", 0.1353, 0.9883, 0.1725], ["O", 0.7559, 0.0432, 0.4262], ["Al", 0.8536, 0.1875, 0.0218], ["O", 0.1046, 0.0029, 0.8135], ["O", 0.9078, 0.1438, 0.9007], ["Al", 0.057, 0.8668, 0.7841], ["O", 0.3939, 0.548, 0.6114], ["O", 0.9195, 0.6561, 0.0053], ["O", 0.3835, 0.3559, 0.7133], ["O", 0.7678, 0.2563, 0.7401], ["Sr", 0.2889, 0.7289, 0.5808], ["O", 0.4915, 0.7622, 0.5231], ["O", 0.7089, 0.2814, 0.5207], ["Al", 0.024, 0.9208, 0.2348], ["O", 0.5537, 0.9728, 0.9003], ["O", 0.4597, 0.5276, 0.8285], ["Al", 0.1599, 0.4494, 0.5141], ["O", 0.3714, 0.4162, 0.0551], ["O", 0.4865, 0.2549, 0.1786], ["O", 0.2448, 0.6348, 0.7504], ["Sr", 0.6302, 0.1133, 0.5796], ["O", 0.1823, 0.2211, 0.8003], ["Sr", 0.5885, 0.418, 0.0435], ["Sr", 0.6358, 0.3135, 0.3357], ["O", 0.6133, 0.7448, 0.8197]]}, "run_times": ["r²SCAN and HSE06 on the channel's crystal in our DFT code (8 atoms): 52 s on 16 vCPUs (AMD EPYC).", "melt and quench of the insulator on the channel with PET-MAD, 10 runs (268 atoms): 600 to 1,744 s each on 16 vCPUs (AMD EPYC, Intel Xeon).", "r²SCAN relaxation of the stack in our DFT code, 10 runs (268 atoms): 335 to 1,149 s each on 16 vCPUs (AMD EPYC, Intel Xeon).", "melt, quench and vibrations of the glass with PET-MAD, on its energy's gradient, 6 runs (115 atoms): 4,241 to 4,320 s each on 4 vCPUs (AMD EPYC).", "r²SCAN relaxation of the glass in our DFT code, 6 runs (115 atoms): 135 to 462 s each on 16 vCPUs (AMD EPYC, Intel Xeon).", "levels of the glass in our DFT code, once with HSE06 and twice with dielectric-dependent PBE0, 6 runs (115 atoms): 207 to 743 s each on 16 vCPUs (AMD EPYC, Intel Xeon)."]}